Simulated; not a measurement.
{"property": "capture of carriers at a defect's level", "host": "zinc-blende CdTe", "formula": "CdTe", "space_group": "F-43m", "defect": "Rh on a site of Cd", "symbol": "Rh_Cd", "level": "(0/-1)", "series": ["Capture at the levels of Rh_Cd in zinc-blende CdTe", "Capture at the (0/-1) level of Rh_Cd in zinc-blende CdTe, alone and with a neighbouring defect", "Capture at the (0/-1) level of defects on a site of Cd in zinc-blende CdTe", "Capture at the (0/-1) level of Rh on a cation's site, in several hosts"], "method": "Every value is calculated by DFT, and not measured, in our plane-wave PAW DFT code. Each is under its method's name: the screened hybrid HSE06; DD-r²SCAN, which is r²SCAN with a share of 1/ε∞ = 0.133 of unscreened exact exchange; the middle-range hybrid HISS; or plain r²SCAN, whose gap is too narrow. The cell has 216 sites, on r²SCAN's lattice, with one mean-value k-point and smooth cutoffs centred on 360 eV (HSE06 and HISS) and 540 eV (DD-r²SCAN and r²SCAN). The defect's runs and the band edges take large frozen cores for Cd and Te. Each charge's start came from a search of many sites, shapes and spins in r²SCAN and HSE06. HSE06 relaxed those starts. To find two states that a downhill path joins, one charge's structure is then given the other charge and relaxed. Each method relaxed both states at those spins, and followed each along the line through the minima, with closed shells kept unpolarised. Lower electronic states were searched for at both minima's structures, and not at the other points. The points take a looser SCF tolerance than the default, which moved a test's energy by under 0.2 meV. Where the carrier leaves its orbital on the defect, the difference of the two curves is extended as a straight line. Levels have Kumagai and Oba's correction (Phys. Rev. B 89, 195205), and count from that method's own band edges. The ions beyond the cell are added, as a second vibration that a point charge displaces, to the relaxation energies, Huang–Rhys factors, light, barriers and cross-sections. Cross-sections follow Alkauskas, Yan and Van de Walle (Phys. Rev. B 90, 075202), on each method's anharmonic curves. All take HSE06's electron–phonon coupling with the bands within 26 meV of the edge, uncorrected for the cell's charge, and a point charge's Sommerfeld factor at HSE06's harmonic mean mass. That analysis is by our own code. There is no spin–orbit coupling, dispersion term, vibrational entropy or narrowing of the gap by vibrations.", "lab_check": {"result": "This kind missed most of the marks that were set before it was compared with measurements. Only its levels passed. The figures are HSE06's, mostly for Si, Ge and GaN, and no gate oxide or silicon nitride was checked.", "levels": "Passed in HSE06 and DD-r²SCAN, and missed in the other two. 55 of 57 were found, and missed by 0.13 eV on average (10% of the gap), and by up to 0.67. DD-r²SCAN's missed by 0.13, HISS's by 0.18 and r²SCAN's by 0.28. Differences within a host missed by 0.14 eV, which is 90% of their mean size, though those over 0.2 eV had the right sign in 93% of pairs. The only three in oxides (Ga₂O₃ and ZnO) were all about 0.4 eV too shallow (34 to 71% of their depth). HSE06's gaps of GaN and AlN are 8% too narrow, and the other hybrids' 5 to 16% too wide. Oxides' gaps may be further off.", "relaxation_energies": "Missed. 20 were too large by 0.17 eV on average (53% of the measured mean), as an offset and not a factor, and the other hybrids' were larger still. In GaN about 0.07 eV of that comes from how the measured ones are defined. Changes within a host were good to 28%, and those over 0.1 eV had the right sign in 96% of pairs. Ten phonon energies were 37% too low, largely as they leave out the ions beyond the cell.", "light": "Missed. All 16 energies were too low, by 0.45 eV on average (17%; DD-r²SCAN's missed by 12% and HISS's by 11%) and by up to 1.3 in ZnO, though changes over 0.2 eV within a host all had the right sign. Ten widths in GaN were within 11% on average, but their order was unreliable.", "cross_sections": "Missed badly. 30 of 44 got a value. The 16 that release under three times their relaxation energy were off by a median factor of 10, and by up to 10⁵. The other 14 were off by a median factor of about 6,000, and by up to 10¹⁰ or more, nearly all too low, as were all 7 at attractive centres.", "barriers": "Missed. The cross-sections' own had a value for only 11, which missed by 0.02 eV on average, or as much as their size. Of the 16 classical barriers on the curves, 8 were under 0.1 eV, and the rest were 0.12 to 2.3 eV. So a high barrier or a small cross-section here doesn't show that the real capture is slow."}, "known_error": "A random sample, of 69 levels of 25 defects, was repeated in HSE06 in a cell about twice as large, at one k-point. In gaps over 2 eV the levels moved by 0.3% of the gap on average, the relaxation energies by 1.5% of their mean and the barriers by 5% of theirs. In narrower gaps those were 1.3%, 7% and 27%, the last mostly in a few cases. Cross-sections typically moved under twofold, but at worst by over 10⁵ (in Ge). By the later, fuller set of those repeats, about one in nine distances between the minima, and one in seven Huang–Rhys factors, moved by 10% or more. Searching 26 crossings in all coordinates changed their barriers by about 20% of their mean, and lowered 5 by over 0.1 eV. In a small cell, VASP's HSE06 repeated 172 sums of the two relaxation energies to 0.3% of their mean in the wider gaps, and to 0.5% in the narrower. In one more it ended in another electronic state, and was 55% higher. A barrier that rests on an extended curve is rough. Searching 47 defects again, with three times the random moves, found a state that was over 0.1 eV lower at 5 of their 154 stable charges (3%), all in oxides.", "definitions": "Q is the mass-weighted distance along the straight line from the higher charge's minimum (x = 0) to the lower's (x = 1). A charge's relaxation energy is its energy at the other's structure above its own minimum. Its phonon energy is from the cell's curvature along Q about that minimum, and its Huang–Rhys factor counts the phonons in its relaxation. A barrier on the curves is the least classical energy at which the two states meet, with the carrier at its band's edge. Tunnelling or a crossing off the line can make a real activation energy far lower, and a repulsive centre's field adds to it. Marcus's is (released − λ)²/4λ, for the mean relaxation energy λ, where the two are within twofold. A capture is inverted if it releases more than the final charge's relaxation energy. Light's energies are vertical ones, between the level and that band's edge. They're given where they lie in the gap and both charges keep the carrier on the defect, and don't show that it glows. A width is at half height, for a Gaussian. It takes one vibration along the line for all those in the cell, and so is narrower than they would give wherever soft and stiff ones both take part. A cross-section is for direct capture by many phonons alone, into one final structure, and is the coefficient over √(3kT/m), with the density-of-states mass. It leaves out capture through excited or hydrogen-like states, other vibrations, Auger capture and light, so a real one can be far larger. The carrier is taken to be in its band, though many oxides trap holes by themselves. A host's atom between the sites, with an empty site beside it, has sometimes just swung aside by about 1 Å, with its bonds whole. A small v is a vacancy.", "band_gap_eV": {"HSE06": 1.51, "DD-r²SCAN": 1.8, "HISS": 1.85, "r²SCAN": 1.17}, "level_above_valence_band_eV": {"HSE06": 1.23, "DD-r²SCAN": 1.38, "HISS": 1.29, "r²SCAN": 1.08}, "distance_between_the_minima_u½Å": {"HSE06": 4.94, "DD-r²SCAN": 5.04, "HISS": 4.49, "r²SCAN": 5.05}, "longest_move_of_an_atom_Å": {"HSE06": 0.21, "DD-r²SCAN": 0.22, "HISS": 0.21, "r²SCAN": 0.2}, "part_of_each_relaxation_energy_from_ions_beyond_the_cell_eV": 0.04, "states": [{"charge": 0, "net_spin_μB": 3, "structure_in_HSE06": "One Rh lies on a 4-fold site of Cd, with 4 Te at 2.68 Å.", "relaxation_energy_eV": {"HSE06": 0.21, "DD-r²SCAN": 0.22, "HISS": 0.21, "r²SCAN": 0.19}, "phonon_energy_meV": {"HSE06": 8, "DD-r²SCAN": 8, "HISS": 8, "r²SCAN": 7}, "Huang_Rhys_factor": {"HSE06": 24.0, "DD-r²SCAN": 25.0, "HISS": 23.0, "r²SCAN": 23.0}}, {"charge": -1, "net_spin_μB": 2, "structure_in_HSE06": "One Rh lies on a 4-fold site of Cd, with 4 Te at 2.69 to 2.71 Å.", "relaxation_energy_eV": {"HSE06": 0.22, "DD-r²SCAN": 0.22, "HISS": 0.22, "r²SCAN": 0.19}, "phonon_energy_meV": {"HSE06": 8, "DD-r²SCAN": 8, "HISS": 9, "r²SCAN": 7}, "Huang_Rhys_factor": {"HSE06": 24.0, "DD-r²SCAN": 25.0, "HISS": 23.0, "r²SCAN": 23.0}}], "electron_capture": {"reaction": "Rh_Cd(0) + e⁻ → Rh_Cd(-1)", "centre": "neutral", "energy_released_eV": {"HSE06": 0.28, "DD-r²SCAN": 0.42, "HISS": 0.56, "r²SCAN": 0.09}, "barrier_rests_on_an_extended_curve_in": "HSE06, DD-r²SCAN and HISS", "barrier_on_the_curves_eV": {"HSE06": 0.01, "DD-r²SCAN": 0.05, "HISS": 0.13, "r²SCAN": 0.01}, "Marcus's_barrier_eV": {"HSE06": 0.01, "DD-r²SCAN": 0.05, "HISS": 0.14, "r²SCAN": 0.01}, "emitted_light_eV": {"HSE06": 0.07, "DD-r²SCAN": 0.2, "HISS": 0.34}, "its_width_at_0_K_eV": {"DD-r²SCAN": 0.11, "HISS": 0.11}, "absorbed_light_that_frees_the_carrier_eV": {"HSE06": 0.49, "DD-r²SCAN": 0.64, "HISS": 0.78, "r²SCAN": 0.28}, "direct_multiphonon_cross_section_at_300_K_cm²": {"HSE06": 1.3e-16, "DD-r²SCAN": 4.3e-17, "HISS": 2.3e-18, "r²SCAN": 4.6e-17}, "its_range_among_the_hybrids_in_decades": 1.8, "in_HSE06": {"coupling_eV_per_u½Å": 0.0008, "coupling_taken_at": "Rh_Cd(-1)", "Sommerfeld_factor_at_300_K": 1.0, "coefficient_at_300_K_cm³_per_s": 4.9e-09, "cross_section_cm²": {"150 K": 2.1e-16, "450 K": 9.3e-17}, "its_activation_energy_near_300_K_eV": -0.02}}, "hole_capture": {"reaction": "Rh_Cd(-1) + h⁺ → Rh_Cd(0)", "centre": "attractive", "energy_released_eV": {"HSE06": 1.23, "DD-r²SCAN": 1.38, "HISS": 1.29, "r²SCAN": 1.08}, "barrier_on_the_curves_eV": {"HSE06": 1.69, "DD-r²SCAN": 2.09, "HISS": 1.56, "r²SCAN": 1.47}, "Marcus's_barrier_eV": {"HSE06": 1.23, "DD-r²SCAN": 1.54, "HISS": 1.31, "r²SCAN": 1.03}, "emitted_light_eV": {"HSE06": 1.02, "DD-r²SCAN": 1.16, "HISS": 1.07, "r²SCAN": 0.89}, "its_width_at_0_K_eV": {"HSE06": 0.11, "DD-r²SCAN": 0.11, "HISS": 0.11, "r²SCAN": 0.1}, "absorbed_light_that_frees_the_carrier_eV": {"HSE06": 1.45, "DD-r²SCAN": 1.6, "HISS": 1.51}, "doubts_on_the_cross_section": "In HSE06 the capture releases over three times its relaxation energy, where one vibration gives far too little, and other routes usually take over. An attractive centre often captures much faster through its hydrogen-like states.", "direct_multiphonon_cross_section_at_300_K_cm²": {"HSE06": "under 1e-24", "DD-r²SCAN": "under 1e-24", "HISS": "under 1e-24", "r²SCAN": "under 1e-24"}, "in_HSE06": {"coupling_eV_per_u½Å": 0.0048, "coupling_taken_at": "Rh_Cd(0)", "Sommerfeld_factor_at_300_K": 7.1}}, "agreement_between_methods": {"the_level_lies": {"in the gap's upper half": "HSE06, DD-r²SCAN, HISS and r²SCAN"}, "the_lower_barrier_on_the_curves_is": {"the electron's": "HSE06, DD-r²SCAN, HISS and r²SCAN"}, "the_electron's_capture_is": {"inverted": "HSE06, DD-r²SCAN and HISS", "not inverted": "r²SCAN"}, "the_hole's_capture_is": {"inverted": "HSE06, DD-r²SCAN, HISS and r²SCAN"}, "range_of_λ_among_the_hybrids_as_percent_of_its_mean": 3}, "atoms_in_HSE06": {"orbital_that_takes_the_carrier": "By Löwdin's projections at x = 0.5 and one k-point, which can make like atoms differ, it has 59% on Rh1 (mostly d) and 18% on Te4 (mostly p), and 2% on the half of the atoms that is furthest from the defect.", "bonds_and_near_distances_that_change_most_Å_from_0_to_-1": ["Cd7–Te4 2.854 → 2.802", "Cd6–Te4 2.853 → 2.802", "Cd5–Te4 2.853 → 2.803", "Cd2–Te3 2.852 → 2.807", "Cd3–Te2 2.852 → 2.807", "Cd1–Te1 2.852 → 2.808"], "columns": "atom | place at x = 0, in Å from the defect's middle | move to x = 1, in Å | moments at x = 0 and 1, in μB | Bader charges likewise", "nearest_atoms": ["Rh1 | 0.00 0.00 0.00 | -0.10 0.10 -0.11 | 1.85 1.50 | 0.17 0.03", "Te1 | -1.55 -1.54 1.54 | 0.09 0.01 -0.01 | 0.19 0.09 | -0.50 -0.50", "Te2 | 1.54 -1.54 -1.55 | -0.01 0.01 0.08 | 0.19 0.09 | -0.50 -0.50", "Te3 | 1.55 1.55 1.54 | -0.01 -0.09 -0.01 | 0.19 0.09 | -0.50 -0.50", "Te4 | -1.55 1.55 -1.55 | -0.12 0.12 -0.12 | 0.18 0.04 | -0.51 -0.57", "Cd1 | -0.01 -3.24 3.24 | -0.01 0.00 0.00 | 0.02 0.00 | 0.62 0.61", "Cd2 | 3.24 0.01 3.24 | 0.00 0.01 0.00 | 0.02 0.00 | 0.62 0.61", "Cd3 | 3.24 -3.24 -0.01 | 0.00 0.00 -0.01 | 0.02 0.00 | 0.62 0.61", "Cd4 | 3.24 3.25 0.00 | -0.04 -0.06 0.05 | 0.02 0.01 | 0.62 0.62", "Cd5 | -0.01 3.25 -3.25 | -0.04 0.04 -0.04 | 0.02 0.01 | 0.62 0.62", "Cd6 | -3.25 0.01 -3.25 | -0.04 0.04 -0.04 | 0.02 0.01 | 0.62 0.62", "Cd7 | -3.25 3.25 -0.01 | -0.04 0.04 -0.04 | 0.02 0.01 | 0.62 0.62"]}, "curves_in_HSE06": {"columns": "x | Q in u½Å | the cell's energy in eV above its own minimum, of Rh_Cd(0) | of Rh_Cd(-1). Brackets mark a point that the curve leaves out, as one charge's electrons are changing their state there or before it, and a dash one that wasn't obtained.", "points": ["-3.99 | -19.72 | 2.582 | –", "-2.90 | -14.33 | 1.392 | –", "-1.89 | -9.34 | 0.598 | –", "-0.91 | -4.51 | 0.140 | (0.405)", "0.00 | 0.00 | 0.000 | 0.174", "0.25 | 1.24 | 0.010 | 0.099", "0.50 | 2.47 | 0.041 | 0.044", "0.75 | 3.71 | 0.093 | 0.011", "1.00 | 4.94 | 0.166 | 0.000", "1.89 | 9.33 | 0.591 | 0.143", "2.82 | 13.92 | 1.312 | 0.600", "3.78 | 18.67 | 2.347 | 1.392", "4.82 | 23.81 | 3.776 | 2.585"]}, "host_crystal": {"primitive_cell_Å": ["3.2787 -3.2787 0.0000", "-3.2787 0.0000 -3.2787", "3.2787 3.2787 0.0000"], "supercell_matrix": [[-3, -6, -3], [-3, 0, 3], [-3, 0, -3]], "nearest_image_Å": 19.7, "means_over_directions_in_r²SCAN": {"optical_permittivity": 7.52, "static_permittivity": 10.7, "mean_longitudinal_optical_phonon_meV": 20}, "masses_of_one_band_and_valley_in_HSE06": {"electron": {"density_of_states": 0.097, "harmonic_mean": 0.097}, "hole": {"density_of_states": 0.79, "harmonic_mean": 0.22}}}, "run_times": ["HSE06 relaxation and search for lower electronic states in our DFT code, 3 runs (216 atoms): 60 to 99 s each on one H100.", "HSE06 in our DFT code: both charges' relaxations, the points of both curves, and the searches for lower electronic states (216 atoms): 951 s on one H100.", "HSE06 relaxation of the perfect supercell, and band edges in the primitive cell, in our DFT code (216 atoms): 21 s on one H100.", "HSE06 electron–phonon couplings with the band edges in our DFT code (216 atoms): 612 s on one H100.", "DD-r²SCAN in our DFT code: both charges' relaxations, the points of both curves, and the searches for lower electronic states (216 atoms): 1,937 s on one H100.", "DD-r²SCAN relaxation of the perfect supercell, and band edges in the primitive cell, in our DFT code (216 atoms): 25 s on one H100.", "HISS in our DFT code: both charges' relaxations, the points of both curves, and the searches for lower electronic states (216 atoms): 1,097 s on one H100.", "HISS relaxation of the perfect supercell, and band edges in the primitive cell, in our DFT code (216 atoms): 56 s on one H100.", "r²SCAN in our DFT code: both charges' relaxations, the points of both curves, and the searches for lower electronic states (216 atoms): 11,543 s on 32 vCPUs (Intel Xeon 6975P-C).", "r²SCAN relaxation of the perfect supercell, and band edges in the primitive cell, in our DFT code (216 atoms): 107 s on 32 vCPUs (Intel Xeon)."]}